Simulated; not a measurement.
{"material": "amorphous SiO₂/largely crystalline HfO₂ with an oxide layer of 75% Yb and 25% Ba", "family": "dipole layers between amorphous silica and largely crystalline hafnia", "design": {"dopant": "Ba", "codopant": "Yb", "share": 75}, "added_cations_1e14_per_cm2": {"Ba": 1.81, "Yb": 5.44}, "method": "Learned potentials made this structure. NEP89 quenched the two films, and PET-MAD relaxed them, and then, with every mass set to 25 u, melted the middle of the stack at 5000 K, held it at 3200 K for 4.5 ps, cooled it to 1400 K in 9 ps and then to 100 K, and relaxed it. r²SCAN in VASP at 420 eV (PAW, Γ point, dipole correction) then relaxed it for up to 12 steps, towards 0.12 eV/Å. Atoms tagged 0 stayed where the potentials put them, and those tagged 2 moved as one body. A threshold shift is the vacuum step of a blank, which is the same stack with a layer of HfO₂, less this stack's. The learned potential is poor for open 4f shells, so it melted Lu in place of Yb, and only the DFT relaxation tells the two apart. There Yb is trivalent, with its 4f electrons held in the core, so their levels are left out of the gap. Our DFT code has no PAW file of Eu, Gd or Yb with 4f in the core, so VASP calculated these cells. The undoped ones are our DFT code's.", "check_against_measurements": "This method missed its check: for six elements, differences between mean shifts were 0.32 V off, where 0.25 was allowed and predicting no change gives 0.44. That supports a large change's direction, and not its size. The other quantities are unchecked. No measured shift was compared for Ba. No measured shift was compared for Yb.", "limits": "There is no silicon channel, gate metal or fixed charge, and the layer was put at the interface by hand. The potentials have no explicit long-range electrostatics. PET-MAD's energies favour large dipoles more than r²SCAN's do, so it probably exaggerates differences between layers. The slab's free faces can set its gap. The melt's height is fixed by an assumed volume for each oxide, which the added thickness mostly repeats.", "note": "This is one small glass. Its step scatters from glass to glass by 0.6 to 1.2 V, depending on the layer, so only the mean of many is a prediction. A state's shares are of its weight inside VASP's PAW spheres, and another division would give other shares.", "zero_of_the_shifts": "The blank only adds HfO₂ to HfO₂, which should shift nothing, yet its vacuum step lies 0.26 ± 0.05 V from that of the stack with no layer, for an unknown cause. So the zero of these shifts is unsure by about that much, and those from the blank were mostly more negative than the measured ones.", "threshold_shift_of_all_cells_V": {"mean": -0.688, "standard_error": 0.084, "cells": 128, "mean_from_the_stack_with_no_layer": -0.423}, "r2SCAN": {"vacuum_step_hafnia_less_silica_eV": -1.535, "slab_gap_eV": 4.22, "highest_filled_state_shares": {"O": 0.96, "Si": 0.03, "Hf": 0.0, "Ba": 0.0, "Yb": 0.01}, "lowest_empty_state_shares": {"O": 0.14, "Si": 0.0, "Hf": 0.86, "Ba": 0.0, "Yb": 0.0}, "threshold_shift_V": -0.049, "largest_force_left_eV_per_angstrom": 0.421, "dopants": {"Ba": {"effective_coordination_number": 6.06, "oxygen_bond_angstrom": 2.74, "share_of_its_oxygens_on_Si": 0.83, "share_of_its_oxygens_on_Hf": 0.25}, "Yb": {"effective_coordination_number": 5.2, "oxygen_bond_angstrom": 2.216, "share_of_its_oxygens_on_Si": 0.57, "share_of_its_oxygens_on_Hf": 0.57}}, "Si_O_Si_bridges": 41, "oxygens_on_one_Si": 15, "O_O_bonds": 0}, "structure_from_the_learned_potentials": {"cell_angstrom": [10.5, 10.5, 29.0], "elements": "O O Si O O O O Si O O O Si O O O Si O Si Si O O O O O O O Si O Si Si O O O Si O O Si O Si O Si O O O O Si O O Si O Si O O O O Si O O Si O O Si Si O O Si Si O Si Si O O O Hf O Hf O Hf Hf Hf Hf Hf O O O O O Hf O O O O O O O Hf O Hf O Hf O Hf O O Hf O Hf O Hf O O O Hf O O O O Hf O O O O O Hf O Hf Hf O O O Hf O Hf O O O O Hf O Hf O O O O Ba O O O Yb Yb O Yb O O Yb O Yb O O Ba O O Yb", "tags": "0111011001111001111101001101100101010000011001100000110001111011000011011112221212222212111212112221222111221211112221221212112112111111222221211111111111111111111", "positions_angstrom": [[8.967, 6.445, 8.087], [3.087, 0.66, 14.597], [2.098, 3.825, 11.869], [5.172, 6.662, 9.71], [9.405, 0.626, 7.973], [0.522, 6.776, 13.518], [9.012, 4.77, 10.075], [9.169, 3.607, 6.218], [5.308, 5.463, 5.259], [5.36, 3.328, 13.03], [5.394, 6.421, 17.798], [10.204, 7.653, 12.368], [5.636, 8.71, 11.356], [7.286, 8.563, 7.851], [1.901, 3.538, 7.5], [2.129, 1.092, 13.356], [8.134, 0.077, 10.167], [2.06, 4.358, 8.884], [9.481, 10.327, 9.347], [2.613, 9.593, 9.643], [4.008, 9.13, 7.34], [3.633, 4.741, 9.039], [6.119, 5.39, 7.692], [0.86, 5.498, 8.76], [6.452, 1.354, 11.888], [0.158, 9.455, 16.422], [3.455, 10.267, 8.335], [8.84, 5.243, 13.272], [1.521, 9.833, 10.822], [6.698, 5.622, 6.14], [3.082, 10.198, 5.178], [0.266, 0.26, 10.282], [2.336, 0.606, 7.511], [9.068, 9.856, 16.327], [7.866, 4.524, 5.793], [2.548, 2.515, 12.69], [9.377, 0.523, 6.346], [7.292, 7.122, 5.784], [1.704, 3.716, 5.897], [3.676, 7.601, 5.044], [1.979, 0.696, 5.916], [2.196, 0.086, 12.083], [7.604, 7.755, 10.089], [3.804, 6.419, 7.224], [4.608, 0.813, 8.858], [4.484, 4.64, 13.348], [7.548, 3.855, 11.599], [8.884, 2.026, 5.894], [8.414, 7.812, 8.761], [9.402, 3.874, 7.803], [4.685, 5.792, 8.415], [0.396, 0.261, 5.769], [1.85, 3.556, 10.292], [3.316, 4.872, 12.239], [2.661, 4.949, 5.334], [9.754, 5.168, 8.708], [0.123, 4.007, 5.536], [0.686, 4.336, 12.461], [8.399, 5.327, 11.525], [6.975, 6.284, 11.812], [9.569, 6.587, 11.364], [7.172, 8.71, 6.217], [10.462, 5.252, 13.592], [7.72, 2.478, 13.828], [8.358, 9.813, 5.848], [4.127, 9.036, 5.723], [3.829, 6.07, 5.641], [2.122, 2.226, 5.34], [6.217, 7.337, 10.771], [6.816, 2.798, 12.512], [5.762, 9.239, 5.551], [9.708, 8.762, 8.961], [0.154, 7.079, 20.098], [7.407, 3.138, 18.614], [0.35, 2.531, 16.782], [3.77, 9.391, 22.421], [0.268, 5.509, 23.901], [2.017, 1.554, 23.524], [5.081, 5.993, 15.778], [7.265, 4.147, 22.431], [5.455, 5.603, 19.733], [2.018, 6.806, 23.529], [9.008, 5.557, 21.949], [7.27, 7.954, 23.956], [9.006, 0.306, 21.938], [0.268, 7.952, 23.952], [3.776, 6.816, 19.729], [0.267, 4.143, 22.426], [8.054, 8.684, 15.846], [3.201, 6.333, 16.339], [8.831, 0.702, 15.523], [5.52, 8.276, 22.14], [7.277, 4.402, 20.294], [2.017, 5.556, 21.946], [0.245, 9.873, 20.008], [0.204, 8.456, 18.384], [7.265, 2.702, 23.954], [7.267, 9.392, 22.421], [9.014, 3.03, 22.137], [8.954, 5.947, 19.773], [9.017, 8.276, 22.137], [0.266, 9.392, 22.423], [7.262, 0.26, 23.895], [0.29, 4.51, 20.315], [7.109, 7.597, 17.409], [5.659, 9.12, 18.11], [9.013, 1.556, 23.523], [5.516, 3.03, 22.14], [2.262, 0.227, 19.771], [5.519, 5.558, 21.948], [5.431, 3.86, 18.48], [7.25, 6.079, 15.976], [0.212, 3.306, 18.65], [1.714, 7.258, 18.216], [3.769, 0.257, 23.894], [2.019, 3.027, 22.135], [0.268, 2.7, 23.947], [8.755, 0.29, 19.8], [5.515, 0.307, 21.936], [3.768, 7.951, 23.952], [0.201, 4.555, 15.029], [2.018, 8.277, 22.137], [7.131, 6.824, 19.506], [5.519, 6.806, 23.534], [4.11, 1.24, 19.304], [3.543, 3.039, 18.705], [5.515, 1.552, 23.524], [8.822, 9.947, 17.987], [7.395, 2.884, 16.685], [0.259, 0.259, 23.894], [5.554, 10.3, 19.701], [9.239, 2.138, 19.316], [1.92, 5.944, 19.839], [7.317, 9.5, 20.366], [3.657, 4.35, 20.312], [1.942, 4.532, 18.254], [7.264, 5.51, 23.911], [9.016, 6.807, 23.533], [3.764, 2.699, 23.954], [3.768, 4.143, 22.428], [2.015, 0.304, 21.941], [9.117, 7.283, 18.053], [3.767, 5.509, 23.903], [3.756, 9.459, 20.317], [5.425, 1.628, 15.327], [2.21, 9.903, 17.955], [5.4, 5.928, 13.722], [0.764, 8.574, 11.541], [7.342, 7.22, 14.124], [6.024, 0.061, 10.339], [9.045, 4.514, 18.303], [9.07, 2.856, 15.45], [3.127, 2.556, 16.797], [5.548, 7.887, 15.577], [3.708, 7.925, 17.83], [1.698, 2.087, 19.351], [2.129, 4.471, 16.065], [3.918, 4.295, 14.854], [0.691, 1.228, 14.111], [9.044, 0.432, 12.693], [8.99, 8.412, 13.143], [6.906, 1.285, 19.276], [1.566, 0.797, 16.188]]}, "structure_after_r2SCAN": {"cell_angstrom": [10.5, 10.5, 29.0], "elements": "O O Si O O O O Si O O O Si O O O Si O Si Si O O O O O O O Si O Si Si O O O Si O O Si O Si O Si O O O O Si O O Si O Si O O O O Si O O Si O O Si Si O O Si Si O Si Si O O O Hf O Hf O Hf Hf Hf Hf Hf O O O O O Hf O O O O O O O Hf O Hf O Hf O Hf O O Hf O Hf O Hf O O O Hf O O O O Hf O O O O O Hf O Hf Hf O O O Hf O Hf O O O O Hf O Hf O O O O Ba O O O Yb Yb O Yb O O Yb O Yb O O Ba O O Yb", "tags": "0111011001111001111101001101100101010000011001100000110001111011000011011112221212222212111212112221222111221211112221221212112112111111222221211111111111111111111", "positions_angstrom": [[8.967, 6.445, 8.087], [2.9, 0.644, 14.646], [1.976, 3.808, 11.869], [5.139, 6.678, 9.714], [9.405, 0.626, 7.973], [0.507, 6.717, 13.533], [9.011, 4.776, 10.075], [9.169, 3.607, 6.218], [5.308, 5.463, 5.259], [5.3, 3.565, 12.954], [5.202, 6.285, 17.795], [10.222, 7.64, 12.39], [5.661, 8.745, 11.349], [7.286, 8.563, 7.851], [1.901, 3.538, 7.5], [2.01, 1.071, 13.357], [8.102, 0.103, 10.177], [2.053, 4.349, 8.888], [9.457, 10.347, 9.362], [2.605, 9.596, 9.641], [4.008, 9.13, 7.34], [3.627, 4.737, 9.044], [6.119, 5.39, 7.692], [0.86, 5.498, 8.76], [6.337, 1.456, 11.888], [-0.133, 9.339, 16.444], [3.455, 10.267, 8.335], [8.74, 5.336, 13.308], [1.512, 9.821, 10.827], [6.698, 5.622, 6.14], [3.082, 10.198, 5.178], [0.239, 0.241, 10.314], [2.336, 0.606, 7.511], [8.787, 9.793, 16.327], [7.866, 4.524, 5.793], [2.437, 2.524, 12.737], [9.377, 0.523, 6.346], [7.292, 7.122, 5.784], [1.704, 3.716, 5.897], [3.676, 7.601, 5.044], [1.979, 0.696, 5.916], [2.196, 0.092, 12.074], [7.593, 7.68, 10.076], [3.804, 6.419, 7.224], [4.608, 0.813, 8.858], [4.322, 4.799, 13.294], [7.563, 3.872, 11.61], [8.884, 2.026, 5.894], [8.414, 7.812, 8.761], [9.402, 3.874, 7.803], [4.685, 5.792, 8.415], [0.396, 0.261, 5.769], [1.785, 3.535, 10.286], [3.141, 4.922, 12.184], [2.661, 4.949, 5.334], [9.754, 5.168, 8.708], [0.123, 4.007, 5.536], [0.544, 4.288, 12.466], [8.371, 5.345, 11.498], [6.922, 6.286, 11.832], [9.549, 6.591, 11.383], [7.172, 8.71, 6.217], [10.371, 5.221, 13.615], [7.564, 2.553, 13.871], [8.358, 9.813, 5.848], [4.127, 9.036, 5.723], [3.829, 6.07, 5.641], [2.122, 2.226, 5.34], [6.189, 7.352, 10.765], [6.722, 2.89, 12.521], [5.762, 9.239, 5.551], [9.686, 8.775, 8.996], [-0.148, 6.994, 20.082], [7.144, 3.061, 18.665], [0.149, 2.464, 16.806], [3.478, 9.345, 22.417], [-0.023, 5.464, 23.897], [1.725, 1.509, 23.52], [4.746, 6.185, 15.732], [6.974, 4.101, 22.427], [5.178, 5.538, 19.715], [1.727, 6.761, 23.525], [8.716, 5.512, 21.945], [6.978, 7.909, 23.951], [8.714, 0.261, 21.934], [-0.024, 7.907, 23.947], [3.52, 6.723, 19.715], [-0.024, 4.098, 22.422], [7.705, 8.68, 15.818], [2.906, 6.185, 16.474], [8.692, 0.674, 15.535], [5.229, 8.231, 22.136], [7.025, 4.346, 20.305], [1.725, 5.51, 21.941], [-0.046, 9.796, 19.997], [-0.1, 8.361, 18.398], [6.974, 2.656, 23.949], [6.976, 9.347, 22.417], [8.723, 2.985, 22.133], [8.667, 5.87, 19.77], [8.725, 8.231, 22.133], [-0.025, 9.346, 22.418], [6.971, 0.214, 23.891], [0.001, 4.443, 20.324], [6.784, 7.613, 17.487], [5.428, 9.03, 18.28], [8.722, 1.511, 23.519], [5.224, 2.985, 22.135], [1.971, 0.168, 19.762], [5.228, 5.513, 21.943], [5.165, 3.734, 18.565], [6.859, 6.25, 15.85], [-0.052, 3.242, 18.673], [1.461, 7.25, 18.273], [3.478, 0.211, 23.89], [1.728, 2.982, 22.13], [-0.024, 2.654, 23.942], [8.472, 0.225, 19.798], [5.223, 0.262, 21.931], [3.477, 7.906, 23.947], [0.014, 4.501, 15.047], [1.726, 8.232, 22.133], [6.853, 6.761, 19.545], [5.228, 6.76, 23.53], [3.814, 1.177, 19.338], [3.264, 2.974, 18.753], [5.224, 1.507, 23.52], [8.503, 9.876, 17.983], [7.169, 2.81, 16.741], [-0.032, 0.214, 23.89], [5.268, 10.279, 19.777], [8.98, 2.059, 19.316], [1.662, 5.888, 19.83], [7.04, 9.464, 20.395], [3.363, 4.291, 20.326], [1.66, 4.461, 18.283], [6.973, 5.464, 23.907], [8.725, 6.762, 23.529], [3.473, 2.654, 23.949], [3.476, 4.098, 22.424], [1.723, 0.259, 21.937], [8.796, 7.218, 18.056], [3.476, 5.464, 23.899], [3.457, 9.411, 20.332], [5.087, 1.91, 15.313], [1.941, 9.899, 17.935], [5.115, 6.177, 13.673], [0.794, 8.541, 11.562], [7.382, 7.081, 14.014], [5.986, 0.122, 10.35], [8.782, 4.439, 18.3], [8.854, 2.805, 15.535], [2.919, 2.534, 16.822], [4.804, 8.076, 15.986], [3.466, 7.917, 17.812], [1.419, 2.029, 19.382], [1.94, 4.369, 16.092], [3.741, 4.374, 14.778], [0.536, 1.157, 14.05], [8.897, 0.43, 12.73], [9.001, 8.385, 13.178], [6.638, 1.225, 19.32], [1.314, 0.717, 16.172]]}, "run_times": ["melt and quench of 2 cells with the learned potential PET-MAD, 64 runs (163 atoms): 3,443 to 9,035 s each on 4 vCPUs (AMD EPYC, Intel Xeon).", "r²SCAN relaxation in VASP, 128 runs (163 atoms): 1,469 to 5,126 s each on 16 vCPUs (AMD EPYC, Intel Xeon).", "HSE06 single point in VASP, 4 runs (163 atoms): 1,320 to 2,649 s each on 16 vCPUs (AMD EPYC, Intel Xeon)."]}